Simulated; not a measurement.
{"material": "amorphous Ta₀.₈Mg₀.₂O₁.₃₄N₀.₅₇ on GaN", "family": "amorphous insulators on GaN and silicon carbide", "design": {"channel": "GaN", "host": "Ta", "guest": "Mg", "share": 0.2, "nitrogen": 0.3}, "what": "one cell of amorphous Ta₀.₈Mg₀.₂O₁.₃₄N₀.₅₇", "formula": "Mg7Ta28N20O47", "method": "Quenched from the melt with the learned potential PET-MAD, which also gave the vibrations, and relaxed with its cell in r²SCAN (our DFT code). The gap with vibrations is from one snapshot, so its difference from the gap at rest is noisy. A gap is at Γ. It passes over one filled level for every 20 anions, and up to as many empty ones that are spread over fewer than ten atoms. The optical permittivity is from r²SCAN in VASP.", "check_against_measurements": {"summary": "Barriers for holes were compared with 18 photoemission values from three groups, mostly of simple oxides on GaN. A change of insulator within one group's values was 0.63 eV off, against 1.03 eV for predicting no change, but among the metal oxides alone it was hardly better than predicting no change. Barriers for electrons failed the same check (1.6 eV off, no better than no change), and oxynitrides, the interface's own dipole and the other properties are unchecked.", "properties": {"barrier for holes": {"bar": "missed, with an error in a change of 0.63 eV, where 0.5 was allowed and predicting no change gives 1.03", "least_change_taken_as_resolved": "0.65 eV"}}, "failed": {"barrier for electrons": "an error in a change of 1.63 eV, against a bar of 0.50 and 1.60 for predicting no change"}}, "known_limit": "Against 12 measured cases on GaN and SiC, ten of this method's conduction edges were within about 0.8 eV, as often high as low. MgO's was about 3 eV too low, and that of an oxide of Al and Ti 1.5 eV too high. So a change in the barrier for electrons between insulators was no better than predicting none.", "caveats": ["By our own rule, a cell is partly crystallised if its cations' strongest Bragg peak is over half a perfect crystal's. Glassy ones have 0.15 to 0.4 of it, and some lie between.", "The hybrid's gaps of these glasses can miss those of real films by about 2 eV either way. Silica's is 9.9 eV against a measured 8.9 (Afanas'ev and Stesmans, 2000), and MgO's barriers on GaN are 2.3 eV for holes and 0.1 for electrons, against a measured 1.2 and 2.8 (Supardan and colleagues, 2019)."], "quench_ps": 14.1, "partly_crystallised": false, "density_g_cm3": 7.032, "optical_permittivity_zz": 4.555, "gap_ev": {"r2scan": 2.919, "hse06": 3.73, "dielectric_dependent_pbe0": 4.245, "dielectric_dependent_pbe0_with_vibrations": 3.86}, "cations": {"Mg": {"anions_around": 4.429, "median_bond_angstrom": 2.055}, "Ta": {"anions_around": 5.321, "median_bond_angstrom": 1.966}}, "largest_force_left_ev_angstrom": 0.032, "structure_from_learned_potential": {"lattice_angstrom": [[11.429, 0.0, 0.0], [0.0, 11.429, 0.0], [0.0, 0.0, 11.429]], "sites_fractional": [["O", 0.4495, 0.4202, 0.5407], ["O", 0.5392, 0.3104, 0.7439], ["Ta", 0.4095, 0.4689, 0.0097], ["N", 0.4969, 0.3267, 0.0215], ["Ta", 0.9354, 0.4434, 0.0264], ["O", 0.2238, 0.5374, 0.6279], ["N", 0.1631, 0.9386, 0.8374], ["N", 0.0074, 0.9743, 0.0771], ["N", 0.8428, 0.4109, 0.1551], ["Ta", 0.0603, 0.6179, 0.6851], ["Mg", 0.7435, 0.1039, 0.2325], ["Ta", 0.9211, 0.2648, 0.8108], ["O", 0.0908, 0.2785, 0.7707], ["O", 0.0194, 0.3108, 0.9754], ["Mg", 0.5227, 0.8733, 0.7542], ["O", 0.8139, 0.9473, 0.2559], ["O", 0.4043, 0.7566, 0.8564], ["Ta", 0.7596, 0.0557, 0.8982], ["Ta", 0.598, 0.1599, 0.7043], ["O", 0.741, 0.6561, 0.88], ["N", 0.9255, 0.128, 0.9088], ["N", 0.5908, 0.036, 0.8224], ["O", 0.7011, 0.0593, 0.0524], ["O", 0.956, 0.4988, 0.7056], ["Ta", 0.2892, 0.4704, 0.4926], ["O", 0.7078, 0.1536, 0.5838], ["Ta", 0.4581, 0.5916, 0.2918], ["Ta", 0.4894, 0.0661, 0.4167], ["O", 0.4888, 0.1166, 0.5798], ["N", 0.5275, 0.6041, 0.0104], ["O", 0.9741, 0.7341, 0.7484], ["N", 0.781, 0.7283, 0.4664], ["N", 0.405, 0.4545, 0.1959], ["N", 0.4353, 0.1212, 0.0918], ["Ta", 0.1319, 0.6193, 0.9988], ["Mg", 0.8012, 0.5305, 0.7742], ["O", 0.8877, 0.1682, 0.16], ["Mg", 0.8871, 0.7666, 0.8877], ["Ta", 0.3247, 0.2115, 0.9922], ["Ta", 0.8675, 0.1397, 0.5175], ["Ta", 0.4904, 0.2859, 0.1863], ["O", 0.1981, 0.4276, 0.3576], ["Ta", 0.0117, 0.1495, 0.061], ["N", 0.4604, 0.6335, 0.6459], ["O", 0.028, 0.145, 0.4367], ["Ta", 0.7366, 0.491, 0.2605], ["Ta", 0.3149, 0.0605, 0.2236], ["Ta", 0.7346, 0.8792, 0.5236], ["Ta", 0.2161, 0.3702, 0.1964], ["N", 0.8609, 0.5042, 0.3724], ["N", 0.2946, 0.6226, 0.0426], ["O", 0.081, 0.2743, 0.1949], ["O", 0.6248, 0.3685, 0.2491], ["O", 0.7123, 0.6237, 0.1648], ["N", 0.3199, 0.1008, 0.4026], ["O", 0.6118, 0.9511, 0.4371], ["O", 0.2119, 0.7445, 0.6837], ["O", 0.5609, 0.1648, 0.3057], ["N", 0.8641, 0.9776, 0.5478], ["N", 0.2602, 0.3705, 0.0191], ["O", 0.8083, 0.9129, 0.8553], ["O", 0.4015, 0.4954, 0.8241], ["Ta", 0.6678, 0.6961, 0.0191], ["Mg", 0.6274, 0.6477, 0.5435], ["O", 0.6018, 0.5744, 0.3737], ["Ta", 0.9139, 0.8647, 0.1678], ["N", 0.3188, 0.2421, 0.2262], ["O", 0.1653, 0.5918, 0.838], ["O", 0.3191, 0.8899, 0.0582], ["O", 0.7498, 0.2019, 0.7977], ["O", 0.4384, 0.966, 0.2786], ["O", 0.8405, 0.4003, 0.8836], ["O", 0.086, 0.5004, 0.112], ["O", 0.4507, 0.7321, 0.2033], ["O", 0.6437, 0.8167, 0.6448], ["O", 0.0354, 0.6447, 0.5193], ["O", 0.2575, 0.3144, 0.5744], ["O", 0.378, 0.9204, 0.6776], ["O", 0.6675, 0.5156, 0.6629], ["O", 0.9145, 0.2366, 0.6459], ["Ta", 0.2211, 0.9172, 0.6761], ["Ta", 0.9171, 0.6555, 0.4067], ["O", 0.167, 0.9971, 0.2736], ["N", 0.3528, 0.6025, 0.4111], ["O", 0.5708, 0.8343, 0.0099], ["N", 0.1956, 0.1079, 0.043], ["Ta", 0.3362, 0.6459, 0.7492], ["O", 0.9682, 0.7429, 0.2715], ["Ta", 0.4102, 0.7436, 0.0392], ["Ta", 0.1618, 0.0454, 0.4439], ["Ta", 0.5129, 0.4662, 0.684], ["Mg", 0.5418, 0.0075, 0.0113], ["N", 0.1861, 0.0829, 0.6218], ["O", 0.9548, 0.5978, 0.9622], ["O", 0.8099, 0.1967, 0.3732], ["O", 0.0962, 0.7739, 0.0315], ["Mg", 0.9279, 0.2868, 0.2823], ["O", 0.1595, 0.8952, 0.5093], ["O", 0.3331, 0.1941, 0.8261], ["Ta", 0.164, 0.9365, 0.997], ["Ta", 0.2225, 0.221, 0.6991], ["O", 0.8231, 0.7903, 0.0549]]}, "structure_after_r2scan": {"lattice_angstrom": [[11.32, -0.093, 0.247], [-0.093, 11.936, -0.089], [0.247, -0.089, 10.962]], "sites_fractional": [["O", 0.4469, 0.4203, 0.5304], ["O", 0.5509, 0.3254, 0.7376], ["Ta", 0.4007, 0.4681, 0.0093], ["N", 0.4955, 0.3373, 0.0177], ["Ta", 0.9369, 0.4376, 0.0287], ["O", 0.2238, 0.5314, 0.6398], ["N", 0.1794, 0.9275, 0.8421], ["N", 0.01, 0.9731, 0.0783], ["N", 0.832, 0.4048, 0.1564], ["Ta", 0.0696, 0.6322, 0.6824], ["Mg", 0.7507, 0.0661, 0.2506], ["Ta", 0.9113, 0.2537, 0.8216], ["O", 0.0878, 0.2515, 0.7745], ["O", 0.0065, 0.2981, 0.9796], ["Mg", 0.5342, 0.8905, 0.7401], ["O", 0.8311, 0.9145, 0.2772], ["O", 0.4185, 0.7593, 0.8572], ["Ta", 0.7363, 0.0528, 0.9074], ["Ta", 0.5883, 0.1681, 0.7158], ["O", 0.742, 0.6602, 0.867], ["N", 0.9119, 0.1162, 0.9135], ["N", 0.5768, 0.045, 0.828], ["O", 0.6906, 0.0404, 0.075], ["O", 0.9582, 0.5235, 0.7028], ["Ta", 0.2822, 0.4628, 0.4969], ["O", 0.7082, 0.1379, 0.6022], ["Ta", 0.4509, 0.5904, 0.2921], ["Ta", 0.4918, 0.0774, 0.4149], ["O", 0.4844, 0.1282, 0.5827], ["N", 0.5278, 0.6036, 0.0243], ["O", 0.9922, 0.7544, 0.744], ["N", 0.8016, 0.7315, 0.4595], ["N", 0.388, 0.4533, 0.2001], ["N", 0.44, 0.1345, 0.0855], ["Ta", 0.1215, 0.6278, 0.0122], ["Mg", 0.7997, 0.5243, 0.771], ["O", 0.8816, 0.1514, 0.1682], ["Mg", 0.8666, 0.7885, 0.8559], ["Ta", 0.3287, 0.2157, 0.9905], ["Ta", 0.8674, 0.1338, 0.5232], ["Ta", 0.4826, 0.3, 0.1895], ["O", 0.1815, 0.4268, 0.3638], ["Ta", 0.0069, 0.1392, 0.0601], ["N", 0.4712, 0.6322, 0.6408], ["O", 0.0309, 0.132, 0.444], ["Ta", 0.7317, 0.5006, 0.2671], ["Ta", 0.3159, 0.0723, 0.218], ["Ta", 0.748, 0.8865, 0.4758], ["Ta", 0.2025, 0.3687, 0.198], ["N", 0.8533, 0.5056, 0.3797], ["N", 0.2909, 0.6219, 0.0415], ["O", 0.069, 0.2717, 0.1977], ["O", 0.6062, 0.3916, 0.2605], ["O", 0.7345, 0.6254, 0.1609], ["N", 0.3183, 0.0957, 0.4009], ["O", 0.6377, 0.989, 0.3955], ["O", 0.2318, 0.741, 0.6756], ["O", 0.5428, 0.193, 0.3183], ["N", 0.8654, 0.9746, 0.541], ["N", 0.2575, 0.3683, 0.0122], ["O", 0.7778, 0.9197, 0.8396], ["O", 0.4058, 0.5005, 0.8203], ["Ta", 0.6712, 0.6925, 0.0207], ["Mg", 0.6384, 0.6646, 0.5424], ["O", 0.5988, 0.5925, 0.3716], ["Ta", 0.9303, 0.8475, 0.1584], ["N", 0.3089, 0.2461, 0.2216], ["O", 0.1614, 0.6092, 0.8456], ["O", 0.3347, 0.8924, 0.0611], ["O", 0.7373, 0.2045, 0.8218], ["O", 0.4538, 0.9862, 0.2567], ["O", 0.8456, 0.3998, 0.8799], ["O", 0.0867, 0.4932, 0.1159], ["O", 0.43, 0.7313, 0.2195], ["O", 0.6374, 0.8369, 0.5996], ["O", 0.0547, 0.6457, 0.5085], ["O", 0.2521, 0.3074, 0.5689], ["O", 0.3895, 0.9178, 0.6569], ["O", 0.6755, 0.5211, 0.6488], ["O", 0.9091, 0.2381, 0.6488], ["Ta", 0.2313, 0.9082, 0.6705], ["Ta", 0.9301, 0.6481, 0.4009], ["O", 0.172, 0.9905, 0.2663], ["N", 0.3414, 0.5953, 0.4164], ["O", 0.5769, 0.8238, 0.0331], ["N", 0.2, 0.106, 0.0408], ["Ta", 0.3476, 0.6494, 0.752], ["O", 0.9806, 0.7213, 0.2532], ["Ta", 0.4097, 0.7377, 0.0451], ["Ta", 0.1588, 0.033, 0.4445], ["Ta", 0.5196, 0.4696, 0.6723], ["Mg", 0.5264, 0.9825, 0.0816], ["N", 0.1949, 0.0689, 0.6239], ["O", 0.954, 0.5909, 0.9763], ["O", 0.8057, 0.1888, 0.382], ["O", 0.0982, 0.7809, 0.053], ["Mg", 0.9042, 0.2861, 0.274], ["O", 0.1566, 0.8879, 0.5078], ["O", 0.3443, 0.1972, 0.816], ["Ta", 0.1762, 0.9367, 0.0069], ["Ta", 0.2253, 0.2098, 0.6943], ["O", 0.8306, 0.7956, 0.0407]]}, "run_times": ["r²SCAN and HSE06 on the channel's crystal in our DFT code (4 atoms): 11 s on 16 vCPUs (Intel Xeon).", "melt, quench and vibrations of the glass with PET-MAD, 6 runs (102 atoms): 1,471 to 2,422 s each on 4 vCPUs (AMD EPYC, Intel Xeon).", "r²SCAN relaxation of the glass in our DFT code, 6 runs (102 atoms): 153 to 672 s each on 16 vCPUs (AMD EPYC, Intel Xeon).", "levels of the glass in our DFT code, once with HSE06 and twice with dielectric-dependent PBE0, 6 runs (102 atoms): 241 to 508 s each on 16 vCPUs (AMD EPYC, Intel Xeon).", "melt and quench of the insulator on the channel with PET-MAD, 10 runs (286 atoms): 893 to 1,789 s each on 16 vCPUs (AMD EPYC, Intel Xeon).", "r²SCAN relaxation of the stack in our DFT code, 10 runs (376 atoms): 402 to 567 s each on 16 vCPUs (AMD EPYC, Intel Xeon)."]}